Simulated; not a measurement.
{"fragment": "CH2CCHC(CH2)O", "formula": "C5H5O", "face": "RuAl(110)", "about": "Part of a network of reactions for the thermal atomic layer deposition of RuAl on itself. The slab was cut from the crystal at rev-vdW-DF2's lattice (a = 2.993 Å), and is 6.3 Å thick, with its lowest 50% of atoms held and Al and Ru outermost. In rev-vdW-DF2 its surface energy is 42% above that of the lowest face that was tried, (100), at chemical potentials midway between those of the film's equilibria with its two neighbouring solids. In rev-vdW-DF2's tests of this slab with Cl, CO and an adatom, a finer k-mesh than the energies' moved an energy of adsorption by up to 0.007 eV (0.4%), a wider cell (where the site was the same) by 0.01 eV (0.6%), and more held layers by 0.05 eV (2.7%), where the percentages are of those energies' mean size. The clean slab has no moment in rev-vdW-DF2, but r²SCAN+rVV10 has a magnetic state that is 1 meV an atom lower, which isn't used.", "method": "Plane-wave PAW DFT. rev-vdW-DF2 made the structures and vibrations, from starts that learned potentials proposed, and r²SCAN+rVV10, optB88-vdW and RPBE are single points on those structures. optB88-vdW is close kin to rev-vdW-DF2, so their agreement shows little, and RPBE has no dispersion, so it binds large fragments too weakly. A star marks what is adsorbed. Each fragment is alone in its cell on a clean face, where a film that grows is crowded and rough. Energies are electronic, with no zero-point energy unless they say so. The slab is Al32Ru32, with its lowest 32 atoms held, in a cell of 1.01 nm² by 22.5 Å, with a dipole correction. Its k-mesh is 2×2 shifted for structures and 3×3 for energies, which are extrapolated from a Gaussian smearing of 0.2 eV. Each energy had a search for lower electronic states. rev-vdW-DF2's also tested for a magnet, and the other methods have spin only where it found one. Free molecules and solids were relaxed in rev-vdW-DF2 too, in cells and meshes of their own, and each method has one cutoff for them and the slab. Atoms count as bonded within 1.22 times the sum of their covalent radii plus 0.1 Å, and hollows of different stacking aren't told apart. Wavenumbers are with the slab held still, so by the reduced mass the stretch of a bond to one of its atoms is too low, by up to about half where that atom is much the lighter.", "search": "The learned potential PET-MAD relaxed 112 starts, which were made by docking it at random sites. It then tried 96 changes to the lowest. Another learned potential relaxed 144 more starts. DFT relaxed 5 of the proposed structures.", "known_errors": ["Against 9 binding energies of H, O and small molecules on Ru, Rh and Ir, derived from measurements, the mean absolute error was 0.33 eV (29% of the mean size) in rev-vdW-DF2, 0.49 (43%) in r²SCAN+rVV10, 0.33 (29%) in optB88-vdW and 0.29 (25%) in RPBE. In rev-vdW-DF2, all of them were too strong. RPBE's error is mostly that of NH₃ and two alkanes, which it binds too weakly or not at all. In rev-vdW-DF2, 7 differences between them of over 0.2 eV (0.61 on average) were 25% off, and 100% had the right sign. So rev-vdW-DF2 missed our pass mark (0.2 eV and 25%, with differences under 50% off and 85% right in sign). Trends between faces are barely tested. No measured case had a halogen, a precursor or a large ligand, or was on Mo or a compound.", "A random 75 early fragments were searched again, about three times as hard and from another seed. In rev-vdW-DF2 that found a state over 0.1 eV lower (3% of a mean formation energy) in 6 of them, by at most 0.8 eV. The larger ones among them had had about 50 to 65 starts on PET-MAD, where later ones have 112."], "first_starts_that_became_something_else_on_PET-MAD": {"CH2CCHCCH2* + O*": 2, "cyclo[C(O)CH(CCH2)CH2]*": 2, "cyclo[C(CH2)CH2C(O)CH]*": 1}, "formation_energy_eV": {"reaction": "5 CH4(g) + H2O(g) → CH2CCHC(CH2)O* + 8.5 H2(g)", "rev-vdW-DF2": 4.5, "r²SCAN+rVV10": 4.97, "optB88-vdW": 4.51, "RPBE": 6.71, "range": "2.21 eV, 43% of their mean size (0.47 eV without RPBE)", "signs": "agree"}, "in_rev-vdW-DF2": {"bonded": "C to 1 Ru (×2); C to 1 Al and 2 Ru; C to 1 Al; O to 1 Al and 1 Ru", "bonds_to_the_slab_Å": {"C1–Ru(s)": [2.17], "C4–Ru(s)": [2.1, 2.2], "C4–Al(s)": [2.42], "C5–Al(s)": [2.23], "C8–Ru(s)": [2.21], "O11–Al(s)": [1.85], "O11–Ru(s)": [2.24]}, "own_bonds_Å": {"C1–C4": 1.44, "C4–C5": 1.46, "C5–C7": 1.42, "C7–C8": 1.43, "C7–O11": 1.38}, "bader_charge_e": -1.59, "bader_charges_e": {"C1": -0.15, "C4": -0.35, "C5": -0.28, "C7": 0.42, "C8": -0.14, "O11": -1.24}, "work_function_eV": {"clean": 4.91, "with_it": 4.49}, "d_band_centre_of_the_bonded_atoms_when_clean_eV": -0.83, "largest_move_of_a_slab_atom_Å": 0.24, "wavenumbers_cm-1": "95 151 203 240 306 327 357 391 407 464 509 543 621 666 672 740 862 871 895 918 981 1080 1140 1227 1256 1375 1422 1430 2964 3006 3033 3042 3083", "poses_and_their_eV_above_it_on_the_structures_mesh": [["C to 1 Ru (×2); C to 1 Al and 2 Ru; C to 1 Al; O to 1 Al and 1 Ru", 0.0], ["C to 2 Ru; H to 1 Ru; C to 1 Al and 1 Ru; C to 1 Al; C to 1 Ru (×2); O to 1 Al and 1 Ru", 0.09], ["C to 1 Al and 1 Ru (×2); C to 1 Ru (×3); O to 1 Al and 1 Ru", 0.13], ["C to 1 Ru (×2); C to 1 Al and 2 Ru; C to 1 Al (×2); O to 1 Al and 1 Ru", 0.26], ["C to 1 Ru (×2); C to 2 Ru; C to 1 Al (×2); O to 1 Al and 1 Ru", 0.35]], "structure_Å": "C1 0.00 0.00 2.15; H2 0.78 0.32 2.86; H3 -0.99 0.38 2.43; C4 0.10 -1.32 1.60; C5 1.12 -2.25 2.09; H6 1.93 -1.89 2.75; C7 0.88 -3.63 1.95; C8 1.76 -4.73 2.24; H9 2.67 -4.47 2.79; H10 1.26 -5.63 2.60; O11 -0.40 -3.91 1.52; Ru(s) 0.56 0.18 0.06; Al(s) 1.56 -2.25 -0.09; Ru(s) -1.16 -2.27 0.21; Ru(s) 2.34 -4.76 0.10; Al(s) -0.30 -4.85 -0.07"}, "run_times": ["a search for a fragment's poses with the learned potential PET-MAD (75 atoms): 546 s on 16 vCPUs (Intel Xeon).", "relaxations with a learned potential, and not DFT (75 atoms): 21 s on one shared H100.", "rev-vdW-DF2 relaxation of a slab, 6 runs (64 to 75 atoms): 22 to 167 s each on 16 vCPUs (AMD EPYC, Intel Xeon).", "rev-vdW-DF2 single point on a slab, with a search for lower electronic states, 4 runs (64 to 75 atoms): 40 to 566 s each on 16 vCPUs (AMD EPYC, Intel Xeon).", "r²SCAN+rVV10 single point on a slab, with a search for lower electronic states, 2 runs (64 to 75 atoms): 60 to 80 s each on 16 vCPUs (AMD EPYC).", "optB88-vdW single point on a slab, with a search for lower electronic states, 2 runs (64 to 75 atoms): 61 to 87 s each on 16 vCPUs (Intel Xeon).", "RPBE single point on a slab, with a search for lower electronic states, 2 runs (64 to 75 atoms): 22 to 30 s each on 16 vCPUs (Intel Xeon).", "rev-vdW-DF2 force constants of an adsorbate by finite differences in the DFT code, 2 runs (75 atoms): 345 to 616 s each on 16 vCPUs (AMD EPYC, Intel Xeon)."]}